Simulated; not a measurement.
{"formula": "CrCl2", "space_group": "Pnnm", "property": "magnetic ordering temperature, exchange couplings and magnons", "method": {"name": "r²SCAN+U (U = 1 eV on Cr) fit to collinear orders' energies, with a classical Monte Carlo", "program": "The DFT code and UppASD 6.0.2", "known_error": "On oxides and fluorides with a U it was mostly too low, and came within a quarter of the measured ordering temperature for 7 of 9 in our first test but only 1 of 11 in a second, where it gave 0.1 to 2 times the measured one, and it was far too high for a ferromagnetic iodide."}, "notes": ["These values belong to the calculated collinear order, which may well not be the real one, and another order would have others.", "The couplings are from the energies of collinear orders, with the relaxed crystal held. 19 runs were made, in cells of up to 24 atoms. The k-meshes have 18 to 72 points. The order's distortion, which is averaged out of the structure, is left out of these runs too. It lowers the calculated order, so the model can understate that order's stability and its ordering temperature.", "The model leaves out anisotropy, which can hold a collinear order against a small gain.", "The Curie–Weiss temperature is much rougher than an ordering temperature, and can have the wrong sign where couplings compete.", "A coupling's neighbours are the number of such pairs that an atom of its first site has, on average.", "With the same couplings, quantum spins S would have mean-field and Curie–Weiss temperatures (S + 1)/S times as large as these classical ones.", "With a U the couplings and magnons may still be too strong. Classical spins order too low, which can hide that in the temperature.", "The remaining notes are on the crystal's structure and ground state.", "In our tests on five chlorides and bromides, the gap in r²SCAN with a U was up to 1.5 eV too narrow.", "r²SCAN+U can choose the wrong magnetic order, or give one to a crystal that really has none."], "caution": "Some of these results are doubtful; see the notes after them.", "values": {"neel_temperature_K": null, "mean_field_temperature_K": null, "curie_weiss_temperature_K": -5.1, "model_keeps_the_order": false, "magnon_bandwidth_meV": null, "mean_spins_with_what_they_induce_μB": {"Cr": 4.0}, "chief_couplings": [{"pair": "Cr–Cr", "distance_Å": 3.47, "neighbours": 2, "spins": "opposed", "J_meV": -3.53}, {"pair": "Cr–Cr", "distance_Å": 4.84, "neighbours": 8, "spins": "half opposed", "J_meV": 0.77}, {"pair": "Cr–Cr", "distance_Å": 6.94, "neighbours": 2, "spins": "parallel", "J_meV": -0.21}]}, "measured": ["The measured magnetic order is antiferromagnetic, at 4.2 K, by neutron diffraction, on a powder (Cable et al., Physical Review, 1960).", "A real order can be non-collinear, or repeat over a longer distance than any of the few arrangements that are calculated.", "Measured: Curie-Weiss temperature -149 K (magnetic susceptibility)."], "structure": {"cell": {"a": 6.046, "b": 6.71, "c": 3.472}, "sites": [["Cr", "2a", 0, 0, 0], ["Cl", "4g", 0.2765, 0.3607, 0]], "relaxed_in": "r²SCAN+U (U = 1 eV on Cr)", "starting_structure": "a measured one from the Crystallography Open Database"}, "ground_state": {"method": "r²SCAN+U", "program": "dft", "energy_above_hull_meV_per_atom": 0, "magnetic_order": "antiferromagnetic"}, "notes_on_the_results": {"notes": ["They are fitted to E = −Σ J e·e over pairs of unit vectors, so a positive J favours parallel spins. There are 7 couplings, out to 7.0 Å, which take in those of longer bonds. Of the couplings, 4 are too small to tell from none, and taken as none. The fit misses the energies by 0.13 meV per spin, where those energies span 10 meV per spin. So large a misfit could hide weak couplings that matter, so the results are rough.", "All of one atom's couplings add up to: Cr +6.64 meV. In such a sum each counts as positive where it favours this order. In the model, parallel spins lie 4.0 meV per spin above this order, with the structure held.", "Cooled in UppASD, the model ends in a spiral or canted state, 0.43 meV per spin below this order. That gain is 11.4% of the cooled state's energy. In that state the Cr–Cr pairs at 4.84 Å that are opposed in this order have a mean cosine of +0.22, and the Cr–Cr pairs at 4.84 Å that are parallel in this order have a mean cosine of +0.29.", "In a classical Monte Carlo (UppASD) the cooled state orders at 9.7 K, against 29 K in mean field. Since that state isn't the collinear order that was calculated, neither of its temperatures is given as a value.", "The remaining notes are on the crystal's structure and ground state.", "The lowest calculated mixture of competing phases rests on the fitted energy of Cr, with which that metal's compounds are usually off by 0.1 eV for each of its atoms, and seldom by over 0.3. Alloys and other metal-rich compounds of Cr are left out in r²SCAN+U, and one of them might lower the mixture.", "In its magnetic order, a distortion strains the crystal by up to 0.6%, which is averaged out in the structure that is given."]}, "run_times": {"this_property": ["r²SCAN+U single point, 16 runs (spin-polarised): from 9 s (6 atoms, 72 k-points) to 16 s (12 atoms, 36 k-points) on 4 vCPUs (AMD EPYC), summing to 3.5 min.", "r²SCAN+U single point, 3 runs (24 atoms, 18 k-points, spin-polarised): 9 to 13 s each on 16 vCPUs (AMD EPYC), summing to 31 s.", "UppASD, classical Heisenberg Monte Carlo temperature scan with the model's ground state (4 spins and 24 couplings per cell, supercells of some thousands of spins): 29 s on 16 vCPUs (Intel Xeon).", "Together these used 30 vCPU-minutes."]}}